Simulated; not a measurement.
{"formula": "K2NpTiO6", "space_group": "Fm-3m", "property": "effective masses", "method": {"name": "r²SCAN without spin–orbit coupling or phonons, as the bare bands' conductivity masses, averaged over each edge's carriers at 300 K", "program": "The DFT code and BoltzTraP2 26.3.1"}, "notes": ["The distance to the next band is the least at one k-point, among the states within 0.1 eV of the edge.", "The masses are averaged over magnetic domains.", "The moments are held in their order, which a real crystal may have lost at 300 K. Another order, even of nearly the same energy, can halve or double a heavy mass.", "Values are capped at 50 mₑ. A heavier mass is only rough, and the interpolation's noise can make it far too light.", "In reality an actinide's 5f bands are much changed by spin–orbit coupling and by correlation, which are left out, so the figures for any edge that is made of them are only a rough guide.", "The remaining notes are on the crystal's structure and ground state.", "A partly filled 5f shell has several states in r²SCAN, and a calculation can end in one that is up to 0.1 eV per atom above the lowest, with another gap and another ranking of the magnetic orders.", "The ground state's moments on neptunium are the spins alone, without the orbital moments that spin–orbit coupling brings. The real moments on neptunium, and their order, may be quite different, or they may vanish.", "r²SCAN puts the filled 5f levels of neptunium too high and the empty ones too low, so the real gap may be much wider than r²SCAN's, as it was by 1.5 to 2 eV in our tests of three dioxides.", "With spin–orbit coupling a gap in r²SCAN is usually too narrow, so it needn't be nearer the real one than the gap without.", "r²SCAN can choose the wrong magnetic order, or give one to a crystal that really has none."], "caution": "Some of these results are doubtful; see the notes after them.", "values": {"electron_mass_mₑ": 1.9, "electron_density_of_states_mass_mₑ": 6.9, "effective_density_of_conduction_states_at_300_K_per_cm3": 4.6e+20, "distance_to_the_next_conduction_band_of_its_spin_eV": 0.0, "hole_mass_mₑ": "over 50", "hole_density_of_states_mass_mₑ": 42, "effective_density_of_valence_states_at_300_K_per_cm3": 6.7e+21, "distance_to_the_next_valence_band_of_its_spin_eV": 0.27}, "structure": {"cell": {"a": 8.094}, "sites": [["K", "8c", 0.25, 0.25, 0.25], ["Np", "4a", 0, 0, 0], ["Ti", "4b", 0.5, 0.5, 0.5], ["O", "24e", 0.2557, 0, 0]], "relaxed_in": "r²SCAN", "starting_structure": "a calculated one from the Alexandria database"}, "ground_state": {"method": "r²SCAN", "program": "dft", "energy_above_hull_meV_per_atom": 30, "magnetic_order": "antiferromagnetic"}, "notes_on_the_results": {"notes": ["Two bands of one spin meet at the conduction bottom, to within 5 meV.", "Holes: 4100 mₑ in all directions. Their density-of-states mass, with all bands and valleys, is 41.6 mₑ. At the edge's own wavevector, the next band of its spin lies 0.42 eV lower. Among the states within 0.1 eV of the edge, that vertical distance falls to about 0.27 eV.", "The gap of these bands, 1.91 eV, is well under HSE06's, 3.25, so their edges may be other states than the real ones, or have other shapes.", "The magnetic cell is twice as large as the crystal's primitive cell. That folds the bands, so the next band can be the same one, brought from another wavevector."], "on_the_method": {"known_error": "We have no test on magnets or on bands as narrow as its holes', whose masses depend strongly on the functional, and whose real carriers often hop as small polarons."}}, "run_times": {"this_property": ["r²SCAN single point with band energies, 6 runs (20 atoms, 256 k-points, spin-polarised): from 34 s (bands at 1 k-point) to 89 s (bands at 320 k-points) on 16 vCPUs (Intel Xeon), summing to 6.8 min.", "BoltzTraP2, band interpolation and Boltzmann transport (20 atoms, 22 bands, 431 irreducible k-points): 9 s on 4 vCPUs (AMD EPYC).", "Together these used 1.8 vCPU-hours."]}}